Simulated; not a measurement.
{"subject": "A step of wet etching: the Si–O bond of Si(OSiH₃)(OH)₂–OH, attacked in water by HF with HCl, with 3 further water molecules", "context": "The cluster is a free molecule that stands for one site of SiO₂, with no lattice to hold it. The etchant is met in HF–HCl cleans. Clusters and etchants are crossed systematically, so this needn't be a workable etch, and one step's rate isn't a film's etch rate.", "cluster_smiles": "O[Si:1](O)(O[SiH3])[OH:2]", "etchant_smiles": "[FH:3].Cl", "numbered_atoms": "1 is the centre, 2 leaves it, and 3 or an atom like it attacks. Protons on N, O, S and halogens are free to move, so the names are of the starting forms.", "total_charge": 0, "method": {"search": "A learned potential (OrbMol-v2), with a correction for the solvent that we fitted to DFT, searched at random for the complexes, intermediates and saddles, with protons passing directly or by way of the other molecules. It kept only paths on which the named etchant breaks the named bond, though a water may bind the centre too, and which leave the cluster's other bonds whole. So an attack by another of the molecules, on another bond or on a capping group may be faster. Most of that search ran on a quicker network that we taught to copy the potential, which then refined the lowest. All structures are closed shells, so no path by way of radicals, or of the solid's own electrons and holes, was searched.", "structures_and_vibrations": "B3LYP-D4 in PySCF, in a C-PCM continuum of water with SMD's radii (but at least 2 Å for metals), then converged the lowest candidates, followed each saddle downhill to both its ends by relaxations in short steps, and gave the vibrations, by differences of its forces. Its basis is def2-SVP on H to F, and def2-TZVP on heavier atoms without the main groups' f functions, with diffuse functions on N, chalcogens and halogens. Every structure, vibration and energy here is from DFT or beyond. ", "energies": "Final energies are single points by PySCF, in the def2-TZVPD basis with density fitting, in SMD's continuum of water at 25 °C, with SMD18's radii for Br and I and at least 2 Å for each metal. Elements past Kr have def2's scalar-relativistic core potentials, and there is no other relativity, no spin–orbit coupling and no counterpoise correction. The second continuum is C-PCM, with 1.2 times the van der Waals radii (1.32 Å for H, and at least 2.4 Å for metals) and no surface tensions. The values in a vacuum are on the same structures. There most ions with two or more negative charges don't bind their last electrons, which only the basis holds in. CCSD(T) is a composite estimate of its basis limit in a vacuum, with ωB97M-V's solvation energy added: Hartree–Fock in quadruple zeta, MP2's correlation extrapolated from triple and quadruple zeta (both by PySCF), and Psi4's DLPNO-CCSD(T) less its local MP2 in triple zeta, with its normal cut-offs, but for a tight one on pairs and looser ones on triples. The bases are jun-cc-pV(n+d)Z for H, B to F and Al to Cl, cc-pwCVnZ for the d block, and aug-cc-pwCVnZ less its highest diffuse shell for the heavier p block, with core potentials from Cu on. The d block's outer cores and the heavier p block's d shells are correlated, and other cores are frozen. On 14 small reactions of ours, the local approximation was 0.014 eV (0.6% of their mean size) from canonical CCSD(T) on average, and at most 0.04 eV (3%), and bound every complex a little too weakly.", "charges_and_bond_orders": "Charges, Wiberg's bond orders (both in intrinsic atomic orbitals) and frontier levels are ωB97M-V's in SMD. Atoms are numbered by their lines in that point's own structure, and angles are in degrees.", "free_energies": "A free energy adds to each method's energy the zero-point and thermal terms of a rigid rotor and harmonic oscillator, with Grimme's free-rotor entropy for soft modes, at 1 mol/L. Each state is the lowest arrangement that was found for it, with no symmetry number or entropy of conformers, so values are for one bond. Changes of conformer and of hydrogen bonds, the moves of protons away from an intermediate's centre or within the reactants' and products' complexes, and a metal's uptake of water are all taken to be fast.", "barriers_and_rates": "The barrier is the largest rise in free energy along the path, from the separate reactants, their complex, or any intermediate that is reached before that rise's top. B3LYP-D4, with estimated thermal terms, judges which minima off the path are so reached. But where such a minimum seemed deep enough to raise the barrier, and its way in lay within about 30 kJ/mol of that top, ωB97M-V at 25 °C settles it for all methods. Every method's barrier is along the path that is lowest by ωB97M-V, which needn't be its own lowest. Rates are Eyring's, with no tunnelling or recrossing. The continuum is that of pure water at 25 °C at every temperature, which is a rough stand-in for a hot or concentrated bath, and its own entropy is counted in the energy. Bringing molecules together costs a gas's entropy here, so a barrier from the separate reactants probably grows too fast with temperature, by roughly 15 kJ/mol in 100 K, and these rates give no reliable activation energy."}, "known_errors": "These calculations missed their check against measurements, in every method. On 31 measured rates of molecules in water, ωB97M-V's barriers are 13 kJ/mol (17%) off on average, which is over a hundredfold in rate. It orders 49 of 53 clearly different pairs of molecules' rates rightly, but its differences are about as far off as the measured ones are large. Against 19 etch rates of Si, Ge and their compounds, each taken as one site's barrier, it's 27 kJ/mol (30%) off, and orders only 16 of 21 clear pairs rightly, so it doesn't predict selectivities. Its 22 activation energies are 30 kJ/mol (51%) too low on average. No molecule tested an oxidation, fluoride's attack on Si, or any bond of Si or Ge but Si–O, and nothing tested HfO₂, ZrO₂, a low-k film or any III–V compound but AlN. For Si–O bonds, ωB97M-V's barriers are 13 kJ/mol (19%) too high on average for four methylsiloxanes with H₃O⁺ and OH⁻, but 30 (30%) too low against six etch rates of silica. In our own tests, three new searches in place of the one, with an earlier and less thorough way of following them up, moved 102 barriers by 4 kJ/mol (6%) on average, 13 of them by over 10, and by at most 26. Converging and vibrating the structures again in a triple-zeta basis on every atom moved 21 smaller cases' barriers by 1.2 kJ/mol (1.4%) on average, and by at most 4. The forces leave out the grid's response. Adding it, on a finer grid, moved 34 structures' free energies by 0.3 kJ/mol on average (0.4% of a typical barrier), and by at most 3.", "separate_reactants": {"about": "The zero of every level is the cluster alone at 1 mol/L, and the etchant together with its waters at 1 mol/L, each in the continuum. That leaves out the coming together of Cl⁻, H₃O⁺ and HF from a dilute bath, whose free energy is +45 kJ/mol by ωB97M-V at 1 mol/L, from three waters round each.", "cluster": {"centre": "Si2", "centre's_charge": 1.97, "centre's_neighbours": [{"atoms": "Si2–O4", "group": "OH, which leaves", "length_ang": 1.633, "bond_order": 0.75, "charge": -0.91, "hydrogen_bonds_accepted": 0}, {"atoms": "Si2–O1", "group": "OH", "length_ang": 1.633, "bond_order": 0.75, "charge": -0.91, "hydrogen_bonds_accepted": 0, "angle_from_the_leaving_atom": 102}, {"atoms": "Si2–O3", "group": "OH", "length_ang": 1.638, "bond_order": 0.75, "charge": -0.92, "hydrogen_bonds_accepted": 0, "angle_from_the_leaving_atom": 113}, {"atoms": "Si2–O5", "group": "O(Si)", "length_ang": 1.618, "bond_order": 0.72, "charge": -1.03, "hydrogen_bonds_accepted": 0, "angle_from_the_leaving_atom": 112}], "highest_filled_eV": -11.136, "lowest_empty_eV": 0.59}, "etchant_with_its_waters": {"molecules": "Cl⁻ + HF + H₃O⁺ + 2 H₂O", "highest_filled_eV": -9.801, "imaginary_modes_counted_as_real_per_cm": ["38i"]}}, "mechanism": "associative: the centre takes a new group, and the bond breaks afterwards", "lowest_path_found": [{"point": "the reactants' complex", "molecules": "Si₂H₆O₄ + HF + Cl⁻ + H₃O⁺ + 2 H₂O", "free_energy_at_25_C_kJ_per_mol": {"ωB97M-V": 14.6, "PBE0-D3(BJ)": 10.0, "r²SCAN-D4": 9.9, "LC-ωPBE-D3(BJ)": 16.1, "CCSD(T)": 15.4, "ωB97M-V in C-PCM": 13.9}, "energy_without_thermal_terms_by_ωB97M-V_kJ_per_mol": -49.2, "centre": "Si2", "centre's_charge": 1.97, "centre's_neighbours": [{"atoms": "Si2–O6", "group": "OH, which leaves", "length_ang": 1.638, "bond_order": 0.72, "charge": -0.88, "hydrogen_bonds_accepted": 1}, {"atoms": "Si2–O1", "group": "OH", "length_ang": 1.628, "bond_order": 0.77, "charge": -0.91, "hydrogen_bonds_accepted": 0, "angle_from_the_leaving_atom": 114}, {"atoms": "Si2–O3", "group": "OH", "length_ang": 1.641, "bond_order": 0.72, "charge": -0.88, "hydrogen_bonds_accepted": 1, "angle_from_the_leaving_atom": 106}, {"atoms": "Si2–O4", "group": "O(Si)", "length_ang": 1.613, "bond_order": 0.74, "charge": -1.02, "hydrogen_bonds_accepted": 0, "angle_from_the_leaving_atom": 107}]}, {"point": "saddle 1", "what": "Between the two ends of its descents, Si2–F7 forms, H13 moves from O10 to O3, H20 moves from O9 to O11 and H21 moves from F7 to O9.", "unstable_mode_per_cm": "236i", "that_mode_mostly_changes": ["Si2–F7", "F7–H21", "O3–H13"], "free_energy_at_25_C_kJ_per_mol": {"ωB97M-V": 56.1, "PBE0-D3(BJ)": 60.6, "r²SCAN-D4": 52.4, "LC-ωPBE-D3(BJ)": 60.3, "CCSD(T)": 64.8, "ωB97M-V in C-PCM": 63.2}, "energy_without_thermal_terms_by_ωB97M-V_kJ_per_mol": -11.7, "centre": "Si2", "centre's_charge": 1.92, "centre's_neighbours": [{"atoms": "Si2–O6", "group": "OH, which leaves", "length_ang": 1.639, "bond_order": 0.76, "charge": -0.91, "hydrogen_bonds_accepted": 0}, {"atoms": "Si2–O1", "group": "OH", "length_ang": 1.638, "bond_order": 0.75, "charge": -0.92, "hydrogen_bonds_accepted": 0, "angle_from_the_leaving_atom": 116}, {"atoms": "Si2–O3", "group": "OH", "length_ang": 1.731, "bond_order": 0.56, "charge": -0.81, "hydrogen_bonds_accepted": 1, "angle_from_the_leaving_atom": 96}, {"atoms": "Si2–O4", "group": "O(Si)", "length_ang": 1.63, "bond_order": 0.71, "charge": -1.02, "hydrogen_bonds_accepted": 0, "angle_from_the_leaving_atom": 122}, {"atoms": "Si2–F7", "group": "F", "length_ang": 2.184, "bond_order": 0.21, "charge": -0.6, "hydrogen_bonds_accepted": 1, "angle_from_the_leaving_atom": 81}], "other_changing_bonds": [{"atoms": "O3–H13", "length_ang": 1.329, "bond_order": 0.31}, {"atoms": "F7–H21", "length_ang": 1.264, "bond_order": 0.3}, {"atoms": "O9–H20", "length_ang": 1.031, "bond_order": 0.64}, {"atoms": "O9–H21", "length_ang": 1.107, "bond_order": 0.52}, {"atoms": "O10–H13", "length_ang": 1.112, "bond_order": 0.52}, {"atoms": "O11–H20", "length_ang": 1.528, "bond_order": 0.19}], "other_imaginary_modes_counted_as_real_per_cm": ["17i"]}, {"point": "intermediate 1", "what": "an adduct", "molecules": "Si₂H₇O₄F + Cl⁻ + H₃O⁺ + 2 H₂O", "free_energy_at_25_C_kJ_per_mol": {"ωB97M-V": 16.8, "PBE0-D3(BJ)": 24.0, "r²SCAN-D4": 19.8, "LC-ωPBE-D3(BJ)": 23.4, "CCSD(T)": 15.8, "ωB97M-V in C-PCM": 19.5}, "energy_without_thermal_terms_by_ωB97M-V_kJ_per_mol": -64.4, "note": "It's the same molecule as intermediate 2, but for its conformer and any protons away from the centre, with a like group named as the one that leaves. So no saddle need be crossed between them.", "centre": "Si2", "centre's_charge": 1.93, "centre's_neighbours": [{"atoms": "Si2–O6", "group": "OH, which leaves", "length_ang": 1.658, "bond_order": 0.73, "charge": -0.91, "hydrogen_bonds_accepted": 0}, {"atoms": "Si2–O1", "group": "OH", "length_ang": 1.689, "bond_order": 0.65, "charge": -0.85, "hydrogen_bonds_accepted": 1, "angle_from_the_leaving_atom": 120}, {"atoms": "Si2–O3", "group": "OH₂", "length_ang": 1.863, "bond_order": 0.41, "charge": -0.71, "hydrogen_bonds_accepted": 0, "angle_from_the_leaving_atom": 86}, {"atoms": "Si2–O4", "group": "O(Si)", "length_ang": 1.65, "bond_order": 0.69, "charge": -1.03, "hydrogen_bonds_accepted": 0, "angle_from_the_leaving_atom": 122}, {"atoms": "Si2–F7", "group": "F", "length_ang": 1.705, "bond_order": 0.51, "charge": -0.63, "hydrogen_bonds_accepted": 0, "angle_from_the_leaving_atom": 93}]}, {"point": "intermediate 2", "what": "an adduct", "molecules": "Si₂H₇O₄F + Cl⁻ + H₃O⁺ + 2 H₂O", "free_energy_at_25_C_kJ_per_mol": {"ωB97M-V": 15.1, "PBE0-D3(BJ)": 22.2, "r²SCAN-D4": 18.2, "LC-ωPBE-D3(BJ)": 21.8, "CCSD(T)": 13.9, "ωB97M-V in C-PCM": 17.4}, "energy_without_thermal_terms_by_ωB97M-V_kJ_per_mol": -64.1, "note": "It's the same molecule as intermediate 1, but for its conformer and any protons away from the centre, with a like group named as the one that leaves. So no saddle need be crossed between them.", "centre": "Si2", "centre's_charge": 1.93, "centre's_neighbours": [{"atoms": "Si2–O6", "group": "OH₂, which leaves", "length_ang": 1.864, "bond_order": 0.41, "charge": -0.71, "hydrogen_bonds_accepted": 0}, {"atoms": "Si2–O1", "group": "OH", "length_ang": 1.658, "bond_order": 0.73, "charge": -0.91, "hydrogen_bonds_accepted": 0, "angle_from_the_leaving_atom": 86}, {"atoms": "Si2–O3", "group": "OH", "length_ang": 1.688, "bond_order": 0.65, "charge": -0.85, "hydrogen_bonds_accepted": 1, "angle_from_the_leaving_atom": 88}, {"atoms": "Si2–O4", "group": "O(Si)", "length_ang": 1.65, "bond_order": 0.69, "charge": -1.03, "hydrogen_bonds_accepted": 0, "angle_from_the_leaving_atom": 87}, {"atoms": "Si2–F7", "group": "F", "length_ang": 1.705, "bond_order": 0.51, "charge": -0.63, "hydrogen_bonds_accepted": 0, "angle_from_the_leaving_atom": 179}]}, {"point": "saddle 2", "what": "Between the two ends of its descents, Si2–O6 breaks.", "unstable_mode_per_cm": "124i", "that_mode_mostly_changes": ["Si2–O6"], "free_energy_at_25_C_kJ_per_mol": {"ωB97M-V": 18.8, "PBE0-D3(BJ)": 27.3, "r²SCAN-D4": 23.0, "LC-ωPBE-D3(BJ)": 28.1, "CCSD(T)": 19.3, "ωB97M-V in C-PCM": 20.8}, "energy_without_thermal_terms_by_ωB97M-V_kJ_per_mol": -60.7, "centre": "Si2", "centre's_charge": 1.95, "centre's_neighbours": [{"atoms": "Si2–O6", "group": "OH₂, which leaves", "length_ang": 2.23, "bond_order": 0.23, "charge": -0.72, "hydrogen_bonds_accepted": 0}, {"atoms": "Si2–O1", "group": "OH", "length_ang": 1.651, "bond_order": 0.72, "charge": -0.87, "hydrogen_bonds_accepted": 1, "angle_from_the_leaving_atom": 86}, {"atoms": "Si2–O3", "group": "OH", "length_ang": 1.64, "bond_order": 0.76, "charge": -0.9, "hydrogen_bonds_accepted": 0, "angle_from_the_leaving_atom": 79}, {"atoms": "Si2–O4", "group": "O(Si)", "length_ang": 1.623, "bond_order": 0.72, "charge": -1.02, "hydrogen_bonds_accepted": 0, "angle_from_the_leaving_atom": 84}, {"atoms": "Si2–F7", "group": "F", "length_ang": 1.661, "bond_order": 0.55, "charge": -0.6, "hydrogen_bonds_accepted": 1, "angle_from_the_leaving_atom": 178}]}, {"point": "the products' complex", "molecules": "Si₂H₅O₃F + Cl⁻ + H₃O⁺ + 3 H₂O", "free_energy_at_25_C_kJ_per_mol": {"ωB97M-V": -11.9, "PBE0-D3(BJ)": -12.7, "r²SCAN-D4": -13.1, "LC-ωPBE-D3(BJ)": -5.9, "CCSD(T)": -16.2, "ωB97M-V in C-PCM": -13.5}, "energy_without_thermal_terms_by_ωB97M-V_kJ_per_mol": -84.1, "centre": "Si2", "centre's_charge": 2.0, "centre's_neighbours": [{"atoms": "Si2–O6", "group": "OH₂, which leaves", "length_ang": 3.687, "bond_order": 0, "charge": -0.76, "hydrogen_bonds_accepted": 1}, {"atoms": "Si2–O1", "group": "OH", "length_ang": 1.627, "bond_order": 0.76, "charge": -0.9, "hydrogen_bonds_accepted": 1}, {"atoms": "Si2–O3", "group": "OH", "length_ang": 1.619, "bond_order": 0.78, "charge": -0.91, "hydrogen_bonds_accepted": 1}, {"atoms": "Si2–O4", "group": "O(Si)", "length_ang": 1.602, "bond_order": 0.76, "charge": -1.02, "hydrogen_bonds_accepted": 0}, {"atoms": "Si2–F7", "group": "F", "length_ang": 1.61, "bond_order": 0.62, "charge": -0.58, "hydrogen_bonds_accepted": 0}]}], "barrier": {"at_25_C_kJ_per_mol": {"ωB97M-V": 56.1, "PBE0-D3(BJ)": 60.6, "r²SCAN-D4": 52.4, "LC-ωPBE-D3(BJ)": 60.3, "CCSD(T)": 64.8, "ωB97M-V in C-PCM": 63.2}, "range_over_the_methods_kJ_per_mol": 12.4, "that_range_as_percent_of_ωB97M-V's_barrier": 22, "by_ωB97M-V_it_runs": "from the separate reactants to saddle 1", "its_parts_by_ωB97M-V_kJ_per_mol": {"energy_in_a_vacuum": -50.2, "the_continuum": 38.6, "zero_point_energy": 10.5, "thermal_enthalpy": -2.1, "minus_T_times_entropy": 59.3}, "the_same_rise_by_the_structures'_B3LYP-D4_kJ_per_mol": 64.3}, "rates": [{"celsius": 25, "barrier_by_ωB97M-V_kJ_per_mol": 56.1, "log10_of_the_rate_per_second_with_1_mol_per_L_of_etchant_with_its_parts_together": {"ωB97M-V": 3.0, "PBE0-D3(BJ)": 2.2, "r²SCAN-D4": 3.6, "LC-ωPBE-D3(BJ)": 2.2, "CCSD(T)": 1.4, "ωB97M-V in C-PCM": 1.7}}, {"celsius": 80, "barrier_by_ωB97M-V_kJ_per_mol": 67.1, "log10_of_the_rate_per_second_with_1_mol_per_L_of_etchant_with_its_parts_together": {"ωB97M-V": 2.9, "PBE0-D3(BJ)": 2.3, "r²SCAN-D4": 3.5, "LC-ωPBE-D3(BJ)": 2.3, "CCSD(T)": 1.7, "ωB97M-V in C-PCM": 1.9}}], "another_path": {"mechanism": "associative: the centre takes a new group, and the bond breaks afterwards", "points": ["the reactants' complex", {"point": "saddle 3", "what": "Between the two ends of its descents, Si2–F7 forms, H18 moves from O11 to O6, H21 moves from F7 to O10 and H22 moves from O10 to O9.", "unstable_mode_per_cm": "270i", "that_mode_mostly_changes": ["Si2–F7", "F7–H21", "O10–H21", "O11–H18"], "free_energy_at_25_C_kJ_per_mol": {"ωB97M-V": 56.2, "PBE0-D3(BJ)": 60.7, "r²SCAN-D4": 53.5, "LC-ωPBE-D3(BJ)": 60.6, "CCSD(T)": 64.0, "ωB97M-V in C-PCM": 58.5}, "energy_without_thermal_terms_by_ωB97M-V_kJ_per_mol": -8.6, "centre": "Si2", "centre's_charge": 1.93, "centre's_neighbours": [{"atoms": "Si2–O6", "group": "OH₂, which leaves", "length_ang": 1.762, "bond_order": 0.51, "charge": -0.73, "hydrogen_bonds_accepted": 0}, {"atoms": "Si2–O1", "group": "OH", "length_ang": 1.626, "bond_order": 0.78, "charge": -0.9, "hydrogen_bonds_accepted": 0, "angle_from_the_leaving_atom": 96}, {"atoms": "Si2–O3", "group": "OH", "length_ang": 1.622, "bond_order": 0.78, "charge": -0.92, "hydrogen_bonds_accepted": 0, "angle_from_the_leaving_atom": 103}, {"atoms": "Si2–O4", "group": "O(Si)", "length_ang": 1.615, "bond_order": 0.74, "charge": -1.01, "hydrogen_bonds_accepted": 0, "angle_from_the_leaving_atom": 95}, {"atoms": "Si2–F7", "group": "F", "length_ang": 2.292, "bond_order": 0.17, "charge": -0.59, "hydrogen_bonds_accepted": 1, "angle_from_the_leaving_atom": 173}], "other_changing_bonds": [{"atoms": "O6–H18", "length_ang": 1.107, "bond_order": 0.52}, {"atoms": "F7–H21", "length_ang": 1.186, "bond_order": 0.36}, {"atoms": "O9–H22", "length_ang": 1.566, "bond_order": 0.17}, {"atoms": "O10–H21", "length_ang": 1.163, "bond_order": 0.46}, {"atoms": "O10–H22", "length_ang": 1.022, "bond_order": 0.66}, {"atoms": "O11–H18", "length_ang": 1.341, "bond_order": 0.31}]}, "intermediate 2", "saddle 2", "the products' complex"], "barrier_at_25_C_kJ_per_mol": {"ωB97M-V": 56.2, "PBE0-D3(BJ)": 60.7, "r²SCAN-D4": 53.5, "LC-ωPBE-D3(BJ)": 60.6, "CCSD(T)": 64.0, "ωB97M-V in C-PCM": 58.5}}, "a_third_path": {"mechanism": "associative: the centre takes a new group, and the bond breaks afterwards", "points": ["the reactants' complex", {"point": "saddle 4", "what": "Between the two ends of its descents, Si2–F7 forms and H18 moves from F7 to O11.", "unstable_mode_per_cm": "152i", "that_mode_mostly_changes": ["Si2–F7", "F7–H18"], "free_energy_at_25_C_kJ_per_mol": {"ωB97M-V": 58.3, "PBE0-D3(BJ)": 61.5, "r²SCAN-D4": 55.3, "LC-ωPBE-D3(BJ)": 63.1, "CCSD(T)": 62.8, "ωB97M-V in C-PCM": 64.8}, "energy_without_thermal_terms_by_ωB97M-V_kJ_per_mol": -19.1, "centre": "Si2", "centre's_charge": 1.91, "centre's_neighbours": [{"atoms": "Si2–O6", "group": "OH, which leaves", "length_ang": 1.647, "bond_order": 0.75, "charge": -0.91, "hydrogen_bonds_accepted": 0}, {"atoms": "Si2–O1", "group": "OH", "length_ang": 1.68, "bond_order": 0.66, "charge": -0.86, "hydrogen_bonds_accepted": 1, "angle_from_the_leaving_atom": 119}, {"atoms": "Si2–O3", "group": "OH", "length_ang": 1.665, "bond_order": 0.7, "charge": -0.88, "hydrogen_bonds_accepted": 1, "angle_from_the_leaving_atom": 120}, {"atoms": "Si2–O4", "group": "O(Si)", "length_ang": 1.664, "bond_order": 0.64, "charge": -1.03, "hydrogen_bonds_accepted": 0, "angle_from_the_leaving_atom": 98}, {"atoms": "Si2–F7", "group": "F", "length_ang": 2.082, "bond_order": 0.26, "charge": -0.61, "hydrogen_bonds_accepted": 1, "angle_from_the_leaving_atom": 83}], "other_changing_bonds": [{"atoms": "F7–H18", "length_ang": 1.323, "bond_order": 0.26}, {"atoms": "O11–H18", "length_ang": 1.076, "bond_order": 0.56}]}, {"point": "intermediate 3", "what": "an adduct", "molecules": "Si₂H₆O₄F⁻ + Cl⁻ + 2 H₃O⁺ + H₂O", "free_energy_at_25_C_kJ_per_mol": {"ωB97M-V": 37.0, "PBE0-D3(BJ)": 37.9, "r²SCAN-D4": 31.0, "LC-ωPBE-D3(BJ)": 40.2, "CCSD(T)": 37.5, "ωB97M-V in C-PCM": 36.7}, "energy_without_thermal_terms_by_ωB97M-V_kJ_per_mol": -37.0, "centre": "Si2", "centre's_charge": 1.93, "centre's_neighbours": [{"atoms": "Si2–O6", "group": "OH, which leaves", "length_ang": 1.707, "bond_order": 0.61, "charge": -0.81, "hydrogen_bonds_accepted": 1}, {"atoms": "Si2–O1", "group": "OH", "length_ang": 1.757, "bond_order": 0.54, "charge": -0.84, "hydrogen_bonds_accepted": 1, "angle_from_the_leaving_atom": 90}, {"atoms": "Si2–O3", "group": "OH", "length_ang": 1.679, "bond_order": 0.69, "charge": -0.88, "hydrogen_bonds_accepted": 1, "angle_from_the_leaving_atom": 120}, {"atoms": "Si2–O4", "group": "O(Si)", "length_ang": 1.662, "bond_order": 0.68, "charge": -1.03, "hydrogen_bonds_accepted": 0, "angle_from_the_leaving_atom": 118}, {"atoms": "Si2–F7", "group": "F", "length_ang": 1.736, "bond_order": 0.48, "charge": -0.64, "hydrogen_bonds_accepted": 0, "angle_from_the_leaving_atom": 88}]}, {"point": "saddle 5", "what": "Between the two ends of its descents, H17 moves from O11 to O1.", "unstable_mode_per_cm": "428i", "that_mode_mostly_changes": ["O1–H17", "O11–H17"], "free_energy_at_25_C_kJ_per_mol": {"ωB97M-V": 33.3, "PBE0-D3(BJ)": 34.0, "r²SCAN-D4": 27.0, "LC-ωPBE-D3(BJ)": 35.9, "CCSD(T)": 34.0, "ωB97M-V in C-PCM": 32.6}, "energy_without_thermal_terms_by_ωB97M-V_kJ_per_mol": -37.0, "note": "By ωB97M-V, with the thermal terms, it lies under a neighbouring minimum, and so is no barrier from that side.", "centre": "Si2", "centre's_charge": 1.93, "centre's_neighbours": [{"atoms": "Si2–O6", "group": "OH, which leaves", "length_ang": 1.7, "bond_order": 0.63, "charge": -0.82, "hydrogen_bonds_accepted": 1}, {"atoms": "Si2–O1", "group": "OH", "length_ang": 1.785, "bond_order": 0.5, "charge": -0.79, "hydrogen_bonds_accepted": 1, "angle_from_the_leaving_atom": 89}, {"atoms": "Si2–O3", "group": "OH", "length_ang": 1.674, "bond_order": 0.7, "charge": -0.88, "hydrogen_bonds_accepted": 1, "angle_from_the_leaving_atom": 120}, {"atoms": "Si2–O4", "group": "O(Si)", "length_ang": 1.657, "bond_order": 0.69, "charge": -1.03, "hydrogen_bonds_accepted": 0, "angle_from_the_leaving_atom": 118}, {"atoms": "Si2–F7", "group": "F", "length_ang": 1.724, "bond_order": 0.49, "charge": -0.64, "hydrogen_bonds_accepted": 0, "angle_from_the_leaving_atom": 89}], "other_changing_bonds": [{"atoms": "O1–H17", "length_ang": 1.236, "bond_order": 0.39}, {"atoms": "O11–H17", "length_ang": 1.178, "bond_order": 0.45}]}, "intermediate 1", "intermediate 2", "saddle 2", "the products' complex"], "barrier_at_25_C_kJ_per_mol": {"ωB97M-V": 58.3, "PBE0-D3(BJ)": 61.5, "r²SCAN-D4": 55.3, "LC-ωPBE-D3(BJ)": 63.1, "CCSD(T)": 62.8, "ωB97M-V in C-PCM": 64.8}}, "net_reaction": {"about": "That bond's reaction with the neutral reagent, between separate molecules in the continuum with no explicit water, each at 1 mol/L but for water, which is pure. Against eight measured equilibria, ωB97M-V's net reactions are 28 kJ/mol (109%) too favourable for the four in which HF replaces a borate's OH, and 6 (47%) off on average for the rest. Against the NBS tables (Wagman et al., J. Phys. Chem. Ref. Data 11, Suppl. 2, 1982), ωB97M-V in SMD hydrates a lone HF 14 kJ/mol (43%) too weakly, and a water 4 kJ/mol (16%) too strongly, which by itself makes the side with HF too high.", "smiles": "F + O[Si](O)(O)O[SiH3] >> O + O[Si](O)(F)O[SiH3]", "free_energy_at_25_C_kJ_per_mol": {"ωB97M-V": -33.0, "PBE0-D3(BJ)": -31.6, "r²SCAN-D4": -34.9, "LC-ωPBE-D3(BJ)": -31.8, "CCSD(T)": -34.0, "ωB97M-V in C-PCM": -30.7}, "energy_without_thermal_terms_by_ωB97M-V_kJ_per_mol": -41.0}, "other_saddles_or_held_points": {"about": "These are the structures' own B3LYP-D4 energies, with no thermal terms, above the reactants' complex. None is on the paths above.", "list": [{"between": ["intermediate 3", "intermediate 2"], "is_a_saddle": true, "energy_kJ_per_mol": 37.7, "changing_bonds_ang": ["O–H 1.16", "O–H 1.25"]}]}, "starts_in_the_search": 9183, "series": ["Si–OH, with OH or OSiH₃ on the centre, in which what changes is the number of OSiH₃ groups on the centre", "Si(OSiH₃)(OH)₂–OH with each etchant"], "structures_ang": {"the separate cluster": ["O -1.291 1.929 0.038", "Si -0.788 0.436 0.470", "O 0.247 0.451 1.739", "O -2.203 -0.311 0.795", "O 0.019 -0.307 -0.720", "Si 1.414 -0.958 -1.309", "H -0.630 2.605 -0.171", "H -0.037 0.858 2.571", "H -2.192 -1.245 1.052", "H 2.207 0.100 -1.977", "H 2.203 -1.549 -0.201", "H 1.050 -2.008 -2.287"], "the reactants' complex": ["O -2.693 2.041 0.612", "Si -1.178 1.449 0.543", "O -0.865 0.780 2.008", "O -0.131 2.609 0.146", "Si 1.397 3.107 -0.235", "O -0.983 0.248 -0.553", "F 2.149 -1.570 0.887", "Cl -2.060 -2.577 -0.084", "O 0.222 -2.952 -2.194", "O 0.097 -1.761 2.026", "O 1.285 -0.810 -1.363", "H -3.023 2.602 -0.106", "H -1.043 1.270 2.827", "H 1.491 4.552 0.069", "H 2.381 2.347 0.572", "H 1.639 2.873 -1.677", "H 0.906 -1.684 -1.784", "H 1.175 -1.675 1.442", "H -1.453 -0.622 -0.424", "H -0.132 -2.908 -3.097", "H -0.570 -2.953 -1.600", "H -0.223 -0.834 2.169", "H -0.568 -2.152 1.398", "H 0.464 -0.288 -1.099", "H 1.713 -1.090 -0.484"], "saddle 1": ["O -0.974 1.213 0.716", "Si -1.030 -0.402 0.984", "O -2.437 -0.865 0.088", "O -0.022 -1.346 0.120", "Si 1.478 -2.026 0.182", "O -1.588 -0.864 2.455", "F 0.765 -0.011 2.165", "Cl -0.962 1.957 -2.351", "O 2.105 1.750 1.316", "O -2.360 -0.671 -2.342", "O 1.984 1.740 -1.240", "H -1.076 1.508 -0.217", "H -2.414 -0.814 -1.240", "H 2.541 -1.008 0.020", "H 1.675 -2.770 1.448", "H 1.550 -2.976 -0.954", "H -0.972 -0.696 3.183", "H -3.285 -0.521 0.408", "H 1.763 2.604 1.633", "H 2.030 1.754 0.287", "H 1.467 0.943 1.722", "H -1.815 -1.379 -2.731", "H -1.861 0.203 -2.475", "H 1.068 1.762 -1.608", "H 2.370 0.912 -1.570"], "intermediate 1": ["O 0.903 1.207 0.200", "Si 1.219 -0.062 -0.868", "O 0.209 -1.162 0.245", "O 0.097 -0.353 -2.041", "Si -0.212 0.203 -3.562", "O 2.471 -1.103 -0.560", "F 2.169 0.947 -1.862", "Cl -0.662 0.744 4.308", "O -1.257 1.492 1.528", "O -2.436 -0.542 0.365", "O 0.946 -1.403 2.715", "H 1.311 2.052 -0.045", "H -0.772 -1.020 0.237", "H -0.386 1.676 -3.560", "H -1.471 -0.437 -4.009", "H 0.881 -0.163 -4.495", "H 1.892 -1.206 2.814", "H 0.505 -1.251 1.215", "H 0.483 -0.724 3.267", "H -1.070 1.245 2.507", "H -1.839 0.765 1.138", "H -2.902 -0.363 -0.468", "H -3.024 -1.117 0.882", "H -0.364 1.419 1.017", "H 3.309 -0.843 -0.970"], "intermediate 2": ["O 0.888 -1.400 2.180", "Si -0.203 -1.124 0.963", "O 0.264 -1.356 -0.642", "O -1.653 -0.382 1.223", "Si -3.229 -0.842 1.360", "O 0.547 0.580 0.868", "F -0.858 -2.695 1.053", "Cl 3.302 1.120 -2.726", "O 3.075 0.797 0.363", "O -0.647 2.288 -0.886", "O 0.453 0.464 -2.413", "H 0.869 -2.302 2.530", "H 0.031 -2.222 -1.010", "H -3.436 -1.675 2.570", "H -3.665 -1.599 0.161", "H -4.035 0.396 1.476", "H 0.075 1.249 0.311", "H 0.013 1.246 -1.952", "H -0.329 3.204 -0.932", "H 1.543 0.652 0.668", "H 3.211 0.876 -0.614", "H -1.617 2.341 -0.898", "H 1.443 0.698 -2.545", "H 0.404 -0.306 -1.727", "H 3.555 -0.007 0.621"], "saddle 2": ["O -0.803 -1.334 0.648", "Si 0.815 -1.320 0.323", "O 1.619 -2.728 0.081", "O 1.407 0.052 -0.313", "Si 1.676 0.894 -1.704", "O 0.235 -1.765 -1.783", "F 1.274 -1.042 1.895", "Cl -2.702 -0.926 -1.774", "O 0.587 1.571 2.858", "O -1.659 0.861 1.835", "O -2.250 1.869 -0.422", "H -1.454 -1.337 -0.097", "H 2.144 -3.043 0.832", "H 2.571 0.140 -2.612", "H 2.332 2.162 -1.309", "H 0.397 1.197 -2.387", "H -0.704 -1.539 -2.009", "H 1.086 0.765 2.624", "H 0.344 -2.705 -2.002", "H -0.805 1.258 2.244", "H 1.041 2.295 2.396", "H -1.385 -0.053 1.512", "H -1.882 1.366 0.955", "H -1.501 2.321 -0.842", "H -2.384 1.042 -0.949"], "the products' complex": ["O 0.136 1.709 0.507", "Si -0.644 0.666 1.482", "O -1.595 -0.388 0.703", "O 0.423 -0.120 2.384", "Si 1.625 -1.220 2.651", "O -3.245 0.494 -1.125", "F -1.552 1.532 2.491", "Cl -0.860 2.114 -2.385", "O 2.529 0.615 -0.450", "O 0.960 -0.304 -2.242", "O -0.309 -2.130 -1.027", "H -0.233 1.926 -0.390", "H -2.292 -0.053 0.054", "H 1.288 -1.976 3.878", "H 1.723 -2.140 1.496", "H 2.901 -0.494 2.837", "H -2.616 1.066 -1.625", "H 3.217 1.219 -0.772", "H -3.934 1.096 -0.803", "H 1.862 1.181 -0.004", "H 1.661 0.034 -1.562", "H 0.429 -1.074 -1.782", "H 0.321 0.463 -2.371", "H -0.959 -2.589 -1.583", "H -0.835 -1.625 -0.362"], "saddle 3": ["O -0.752 2.421 -1.637", "Si -0.494 1.290 -0.496", "O 0.839 1.493 0.405", "O -1.075 -0.209 -0.649", "Si -1.102 -1.543 -1.624", "O -1.777 1.835 0.581", "F 0.988 0.573 -2.091", "Cl 0.767 -0.025 3.098", "O 2.028 -1.913 0.936", "O 2.800 -0.586 -1.146", "O -2.219 0.366 2.484", "H -0.147 2.391 -2.394", "H 0.861 1.063 1.298", "H -2.213 -2.392 -1.137", "H 0.168 -2.293 -1.521", "H -1.356 -1.151 -3.029", "H -1.777 2.770 0.853", "H -2.030 1.204 1.454", "H 1.355 -2.569 0.697", "H 1.601 -1.346 1.623", "H 1.905 -0.017 -1.624", "H 2.481 -1.111 -0.330", "H 3.143 -1.235 -1.784", "H -2.687 0.814 3.209", "H -1.305 0.169 2.825"], "saddle 4": ["O 0.715 -1.018 0.044", "Si 0.243 -0.174 1.418", "O -0.900 1.015 1.191", "O 1.549 0.856 1.472", "Si 3.052 1.045 0.859", "O 0.433 -0.874 2.897", "F -1.404 -1.443 1.323", "Cl -2.118 -0.911 -3.135", "O -0.314 2.494 -1.065", "O 0.405 0.350 -2.190", "O -2.883 -1.984 -0.486", "H 0.202 -1.820 -0.143", "H -1.816 0.702 1.151", "H 3.878 -0.172 1.073", "H 3.693 2.190 1.550", "H 3.001 1.330 -0.598", "H 0.415 3.112 -0.896", "H -2.197 -1.730 0.304", "H -0.243 -1.532 3.117", "H 0.141 1.287 -1.806", "H -0.553 2.114 -0.184", "H -0.445 -0.064 -2.564", "H 0.635 -0.208 -1.377", "H -2.574 -1.609 -1.386", "H -2.914 -2.955 -0.570"], "intermediate 3": ["O 1.028 0.365 -0.075", "Si -0.347 -0.279 -0.960", "O 0.113 -1.825 -0.496", "O 0.176 0.417 -2.376", "Si -0.407 0.527 -3.913", "O -1.407 0.626 0.025", "F -1.742 -0.937 -1.755", "Cl -0.079 1.044 4.193", "O -0.917 2.358 1.693", "O 1.293 -2.711 1.789", "O 1.793 -0.232 2.195", "H 1.312 1.246 -0.355", "H -0.501 -2.508 -0.803", "H 0.559 1.348 -4.682", "H -0.514 -0.809 -4.549", "H -1.733 1.192 -3.943", "H 1.448 0.081 1.225", "H 1.178 0.157 2.889", "H 1.657 -1.247 2.176", "H -1.136 1.591 0.958", "H -0.664 1.915 2.581", "H 2.077 -3.246 1.587", "H 0.888 -2.486 0.913", "H -1.722 2.885 1.848", "H -2.352 0.528 -0.168"], "saddle 5": ["O 1.093 0.312 -0.104", "Si -0.316 -0.358 -0.970", "O 0.138 -1.876 -0.431", "O 0.243 0.281 -2.393", "Si -0.287 0.343 -3.952", "O -1.338 0.608 -0.016", "F -1.708 -1.023 -1.742", "Cl -0.104 1.288 4.108", "O -0.813 2.471 1.521", "O 1.360 -2.694 1.887", "O 1.788 -0.124 2.164", "H 1.400 1.177 -0.414", "H -0.473 -2.576 -0.709", "H 0.714 1.122 -4.718", "H -0.394 -1.016 -4.537", "H -1.603 1.023 -4.045", "H 1.426 0.125 1.071", "H 1.172 0.302 2.823", "H 1.657 -1.121 2.233", "H -1.041 1.665 0.853", "H -0.601 2.082 2.450", "H 0.685 -3.079 2.467", "H 0.890 -2.489 1.041", "H -1.602 3.035 1.610", "H -2.287 0.521 -0.197"]}, "run_times": ["search by a learned potential (OrbMol-v2) plus a model of solvation (25 atoms): 673 s on 32 vCPUs (AMD EPYC).", "convergence of saddles, with the descents to their ends, by B3LYP-D4 in C-PCM water, in PySCF, 6 runs (25 atoms): 600 to 825 s each on 8 vCPUs (AMD EPYC, Intel Xeon).", "relaxation of the lowest candidates by B3LYP-D4 in C-PCM water, in PySCF, 5 runs (25 atoms): 453 to 594 s each on 8 vCPUs (AMD EPYC).", "vibrations by B3LYP-D4 in C-PCM water, in PySCF, 10 runs (25 atoms): 603 to 902 s each on 16 vCPUs (AMD EPYC, Intel Xeon).", "def2-TZVPD single points in PySCF, in four functionals in SMD water, and in ωB97M-V also in C-PCM and a vacuum, 16 runs (2 to 25 atoms): 11 to 1,062 s each on 4 vCPUs (AMD EPYC, Intel Xeon).", "search by a learned potential (OrbMol-v2) plus a model of solvation, 3 runs (11 to 13 atoms): 74 to 255 s each on 16 vCPUs (AMD EPYC, Intel Xeon).", "relaxation of the lowest candidates by B3LYP-D4 in C-PCM water, in PySCF, 5 runs (2 to 13 atoms): 12 to 258 s each on 4 vCPUs (AMD EPYC).", "vibrations by B3LYP-D4 in C-PCM water, in PySCF, 5 runs (2 to 13 atoms): 7 to 245 s each on 4 vCPUs (AMD EPYC).", "search by a learned potential (OrbMol-v2) plus a model of solvation, 2 runs (2 to 3 atoms): 10 to 11 s each on 4 vCPUs (AMD EPYC)."]}